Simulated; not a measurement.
{"formula": "CuGaSSe", "space_group": "I-42d", "property": "random alloy", "of": {"alloy": "CuGa(S1-xSex)2", "x": 0.5}, "method": {"name": "r²SCAN on a special quasirandom cell of 96 atoms, at 0 K and without the entropy of mixing; the gap is HSE06's without spin–orbit coupling, self-consistent on one k-point, plus what a dense mesh adds in the end members, and with degenerate band edges averaged", "program": "The DFT code, and icet 4.0 for the arrangement", "known_error": "In our tests on 14 alloys of tetrahedral semiconductors, the gap (with spin–orbit coupling, where that was calculated) was on average 0.2 eV narrower than the measured one (mostly at low temperature); outside the nitrides the bowing was on average 0.1 eV off, and usually too small; and six alloys' interaction parameters lay on average 0.03 eV from those fitted to phase diagrams, usually above."}, "notes": ["The gap with spin–orbit coupling is HSE06's, less the 0.02 eV that the coupling takes from the end members' gaps in r²SCAN, in proportion.", "The distances are means over each shared site's 4 nearest atoms."], "structure": {"cell": {"a": 5.463, "c": 10.8}, "sites": [["Cu", "4a", 0, 0, 0], ["Ga", "4b", 0, 0, 0.5], [{"S": 0.5, "Se": 0.5}, "8d", 0.2481, 0.25, 0.125]], "relaxed_in": "r²SCAN", "starting_structure": "one between the relaxed CuGaS2 and CuGaSe2, both begun in the structure of CuGaS2, which is a measured one from the Crystallography Open Database"}, "values": {"band_gap_eV": 1.71, "band_gap_with_spin_orbit_eV": 1.69, "gap_type": "direct", "valence_top_at": "Γ", "conduction_bottom_at": "Γ", "bowing_at_this_x_eV": 0.14, "end_members_gaps_in_this_structure_eV": {"CuGaS2": 2.15, "CuGaSe2": 1.35}, "mixing_energy_meV_per_atom": 8.0, "interaction_parameter_eV_per_shared_site": 0.064, "formation_energy_eV_per_atom": -0.636, "density_g_per_cm3": 5.04, "volume_Å3_per_atom": 20.14, "volume_above_vegards_law_percent": -0.1, "mean_nearest_neighbour_distances_Å": {"Cu–S": 2.29, "Cu–Se": 2.42, "Ga–S": 2.31, "Ga–Se": 2.41}}, "measured": ["Measured on undoped CuGaSSe (I-42d): band gap 2.08 eV (experimental value quoted from Samanta).", "Measured on undoped CuGaSSe (I-42d): optical gap 1.92 eV (absorption).", "Measured on undoped CuGaSSe (I-42d): optical gap 1.92 eV (temperature not clearly stated, probably 77 K, absorption)."], "ground_state": {"method": "r²SCAN", "program": "dft", "energy_above_hull_meV_per_atom": 8}, "notes_on_the_results": {"notes": ["The structure is the supercell's average, in CuGaS2's symmetry, and the atoms lie up to 0.22 Å from its sites. A learned potential took the relaxation's first steps, and DFT finished it.", "The formation energy is relative to fcc Cu, α-Ga, orthorhombic S₈ and trigonal Se.", "Another structure of this formula, one from the Materials Project in space group I2_12_12_1, is level with the crystal, and has nearly the same volume."]}, "run_times": {"this_property": ["r²SCAN single point, 7 runs (8 atoms): from 7 s to 15 s (both of those: 75 k-points, spin-polarised) on 4 vCPUs, summing to 83 s.", "r²SCAN relaxation, 2 runs (8 atoms): 6 s (75 k-points, 4 steps) and 14 s (5×5×5 k-mesh, 5 steps) on 4 vCPUs (AMD EPYC).", "r²SCAN relaxation (96 atoms, 2×2×2 k-mesh, 4 steps): 2.1 min on 16 vCPUs (AMD EPYC).", "r²SCAN single point with band energies, 6 runs (8 atoms): from 4 s (75 k-points, bands at 3 k-points) to 24 s (147 k-points, bands at 90 k-points) on 4 vCPUs (AMD EPYC), summing to 65 s.", "r²SCAN single point with band energies (96 atoms, 1 k-point, bands at 1 k-point): 29 s on 16 vCPUs (AMD EPYC).", "The learned potential PET-MAD, first guess at the structure, which DFT may not use (8 atoms): 12 s on 4 vCPUs (AMD EPYC).", "The learned potential PET-MAD, relaxations of the shaken end members, with the choice of their supercell (96 atoms): 60 s on 4 vCPUs (AMD EPYC).", "HSE06 single point with band energies, 4 runs (8 atoms, bands at 1 k-point): from 22 s (12 k-points) to 44 s (5×5×5 k-mesh) on 16 vCPUs (AMD EPYC), summing to 2.0 min.", "icet and the learned potential PET-MAD, search for a special quasirandom structure, and its relaxation to start DFT from (96 atoms): 49 s on 4 vCPUs (AMD EPYC).", "r²SCAN+SOC single point with band energies, 2 runs (8 atoms, 12 k-points, bands at 1 k-point): 14 to 19 s each on 4 vCPUs (AMD EPYC).", "HSE06 single point with unfolded bands (96 atoms, 1 k-point, bands at 1 k-point): 15 min on 32 vCPUs (AMD EPYC).", "Together these used 9.5 vCPU-hours.", "Its runs, timed or not, include those on its pure end members."]}}